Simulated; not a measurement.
{"material": "amorphous Sb₄₉Ge₂₀Te₃₁", "family": "selector and phase-change alloys", "design": {"base": "Sb", "second": "Ge", "second_percent": 20, "third": "Te", "third_percent": 31, "fourth": null, "fourth_percent": 0}, "nominal_atomic_percent": {"Ge": 20.0, "Sb": 49.0, "Te": 31.0}, "method": "One cell of this glass, which learned potentials quenched from the melt and DFT then relaxed. One cell's values scatter about the glass's. The melts were cooled under a load, which was chosen to bring six trial glasses near their measured densities. So fast a quench leaves more disorder than a real glass has, and the composition may really crystallise or unmix. VASP then calculated the cells in r²SCAN+rVV10 at one k-point, without spin. A cell counts as relaxed if no force is over 0.15 eV/Å. A learned potential proposes how the ions follow a strain or a field, and directions in which it slides are pinned. That can leave one cell's modulus a fifth too high. The moduli are Voigt's averages, an upper bound. Neighbours are counted within 0.4 Å of the sum of their covalent radii but not across four-membered rings, and their means are over the atoms. The mean bond length averages each kind of bond's median. The formation energy is from the elements' crystals and molecules, whose runs had their own cutoff and k-meshes, with no correction. The electrons' responses are plain r²SCAN's. The spectrum is of independent electrons on a finer mesh, with the empty bands raised by HSE06's shift. Tauc's line is fitted where α is 100,000 to 400,000 per cm. The index is at 1550 nm, from that spectrum alone. The index leaves out the defects' absorption, below the Tauc gap or under 0.25 eV in r²SCAN. A nearly gapless cell's index can be a fifth from the others'.", "check_against_measurements": {"summary": "Against measurements on chalcogenide films and glasses, this method's mean error, and its root-mean-square error in a change, were: density 3% low and 4% (32 cases, and 1 with no value); Young's modulus 14% low and 20% (32 cases); index 7% high and 11% (18 cases); dielectric constant κ 4% high and 24% (8 cases, and 2 with no value); Tauc gap 22% low and 29% (27 cases). Over amorphous materials of all sorts, they were 1% high and 2% for 50 bond lengths, and 1% high and 13% for 53 coordination numbers. Between like materials the Tauc gap did no better than predicting no change. There were too few cases to judge dielectric constant κ. No formation energy or thermal conductivity was compared.", "properties": {"density": {"bar": "met", "least_change_taken_as_resolved": "10%"}, "Young's modulus": {"bar": "missed, with an error in a change of 20%, against a bar of 13% and 44% for predicting no change", "least_change_taken_as_resolved": "22%"}, "refractive index": {"bar": "missed, with an error in a change of 11%, against a bar of 3.5% and 22% for predicting no change", "least_change_taken_as_resolved": "13%"}, "mean bond length": {"bar": "missed, with an error in a change of 2.7% among films, against a bar of 2% and 22% for predicting no change", "least_change_taken_as_resolved": "4%"}, "mean coordination number": {"bar": "missed, with an error in a change of 13% (15% among films), against a bar of 10% and 69% for predicting no change", "least_change_taken_as_resolved": "17%"}}, "failed": {"Tauc gap, between like materials": "an error in a change of 29%, against a bar of 9% and 24% for predicting no change"}}, "atoms_in_the_cell": {"Ge": 20, "Sb": 48, "Te": 30}, "density_g_per_cm3": 5.866, "youngs_modulus_gpa": 29.77, "mean_coordination": 3.0, "mean_bond_length_angstrom": 2.81, "formation_energy_ev_per_atom": 0.084, "bulk_modulus_gpa": 22.616, "shear_modulus_gpa": 11.624, "failures": [], "structure_from_the_learned_potential": {"cubic_cell_side_angstrom": 14.561, "positions_angstrom": {"Ge": [[0.846, 12.859, 12.333], [5.654, 4.757, 3.966], [13.526, 9.945, 1.524], [5.322, 8.125, 5.794], [13.555, 4.19, 3.974], [2.107, 2.102, 12.27], [12.435, 6.587, 6.569], [13.011, 12.362, 1.517], [7.983, 2.059, 14.191], [1.696, 10.12, 12.476], [11.543, 5.341, 4.698], [9.959, 5.458, 14.234], [1.667, 9.349, 10.121], [0.432, 0.567, 11.199], [3.118, 7.479, 9.32], [14.111, 9.252, 8.826], [3.629, 13.462, 3.023], [7.518, 5.403, 5.498], [1.364, 3.194, 14.424], [11.867, 8.539, 9.565]], "Sb": [[9.337, 10.966, 3.215], [4.8, 10.634, 0.68], [10.377, 7.937, 7.475], [13.724, 4.206, 13.337], [12.634, 6.012, 0.78], [8.927, 6.176, 9.301], [5.564, 2.282, 10.229], [1.755, 5.982, 7.608], [6.857, 4.974, 11.738], [12.775, 2.008, 10.887], [9.658, 3.744, 5.65], [2.582, 4.574, 1.857], [11.758, 1.161, 13.445], [8.136, 1.117, 4.136], [10.286, 6.709, 2.801], [5.628, 3.365, 13.864], [9.126, 11.064, 13.591], [4.313, 14.237, 10.063], [10.142, 3.704, 8.487], [14.009, 14.106, 14.307], [12.706, 2.434, 2.198], [2.902, 3.465, 10.001], [0.78, 7.886, 13.723], [1.731, 11.087, 6.396], [3.811, 8.526, 2.506], [0.164, 3.257, 6.178], [0.728, 1.241, 1.656], [8.863, 10.762, 7.705], [1.308, 10.116, 2.928], [0.119, 8.14, 6.433], [13.943, 13.262, 3.853], [6.692, 12.696, 13.31], [6.13, 11.511, 10.646], [0.141, 6.221, 11.487], [11.721, 0.492, 4.148], [2.3, 12.123, 1.104], [7.191, 13.332, 5.635], [10.67, 13.445, 12.005], [7.216, 14.554, 1.574], [10.683, 10.864, 9.964], [6.442, 5.405, 1.205], [12.95, 11.186, 5.757], [6.449, 5.512, 7.984], [0.324, 6.139, 2.761], [5.464, 2.17, 4.744], [2.293, 13.968, 5.372], [7.73, 7.005, 13.633], [12.596, 8.605, 13.968]], "Te": [[11.796, 6.719, 11.42], [4.718, 14.058, 6.869], [2.836, 11.354, 8.962], [1.771, 0.632, 8.939], [13.4, 11.792, 8.594], [5.442, 8.445, 8.466], [12.823, 4.74, 8.372], [6.922, 2.498, 7.734], [10.398, 12.48, 6.011], [8.274, 9.49, 11.251], [8.1, 9.377, 1.117], [4.288, 9.534, 12.645], [4.13, 10.411, 5.106], [10.386, 13.003, 1.475], [2.225, 2.4, 4.398], [7.804, 13.168, 8.969], [12.99, 1.084, 6.616], [7.896, 0.372, 12.09], [3.723, 5.935, 11.359], [8.116, 7.73, 4.435], [4.573, 1.214, 1.978], [3.564, 6.084, 5.275], [3.783, 0.156, 12.87], [3.806, 6.646, 0.318], [6.091, 12.276, 3.12], [11.808, 9.383, 3.455], [9.447, 3.563, 12.38], [9.14, 4.098, 1.9], [11.18, 0.09, 9.521], [13.003, 11.557, 12.215]]}}, "structure_relaxed_by_dft": {"cubic_cell_side_angstrom": 14.658, "positions_angstrom": {"Ge": [[0.627, 12.973, 12.728], [5.767, 4.648, 4.017], [13.681, 10.058, 1.426], [5.578, 8.118, 5.851], [13.773, 4.299, 4.055], [2.025, 2.133, 12.438], [12.486, 6.696, 6.534], [12.972, 12.465, 1.565], [8.13, 2.141, 14.148], [1.768, 10.332, 12.333], [11.673, 5.423, 4.641], [9.946, 5.531, 14.042], [1.745, 9.459, 10.0], [0.317, 0.563, 11.508], [3.13, 7.491, 9.296], [14.267, 9.338, 8.753], [3.713, 13.615, 2.975], [7.651, 5.29, 5.506], [1.315, 3.305, 14.517], [12.005, 8.69, 9.555]], "Sb": [[9.504, 10.744, 3.198], [4.879, 10.655, 0.628], [10.433, 8.039, 7.482], [13.773, 4.309, 13.386], [12.844, 6.062, 0.83], [9.13, 6.129, 9.25], [5.387, 2.178, 10.442], [1.716, 6.149, 7.436], [6.588, 4.958, 11.734], [12.816, 2.074, 11.028], [9.842, 3.714, 5.499], [2.611, 4.651, 1.785], [11.632, 1.429, 13.583], [8.064, 0.737, 5.131], [10.361, 6.652, 2.642], [5.648, 3.429, 14.009], [9.346, 11.087, 13.659], [4.135, 14.163, 10.378], [10.37, 3.669, 8.353], [13.837, 14.384, 14.524], [12.906, 2.52, 2.297], [2.685, 3.368, 10.093], [0.822, 8.114, 13.629], [1.858, 11.061, 6.084], [3.756, 8.608, 2.465], [0.277, 3.313, 6.312], [0.771, 1.31, 1.646], [9.001, 10.867, 7.751], [1.387, 10.415, 2.789], [0.045, 8.248, 6.304], [13.963, 13.292, 3.908], [6.864, 12.691, 13.466], [6.207, 11.419, 10.879], [0.157, 6.308, 11.501], [11.881, 0.577, 4.207], [2.468, 12.348, 0.909], [6.728, 12.928, 6.168], [10.657, 13.696, 12.178], [7.52, 0.204, 2.324], [10.882, 11.096, 9.973], [6.484, 5.582, 1.138], [12.92, 11.3, 5.814], [6.608, 5.381, 8.067], [0.424, 6.254, 2.762], [5.498, 2.198, 5.222], [2.196, 13.957, 5.291], [7.611, 7.044, 13.514], [12.702, 8.612, 14.005]], "Te": [[11.886, 6.86, 11.449], [4.406, 14.274, 7.042], [3.032, 11.308, 8.638], [1.632, 0.422, 9.238], [13.632, 11.914, 8.585], [5.576, 8.336, 8.541], [12.948, 4.877, 8.361], [6.988, 2.365, 8.066], [10.415, 12.646, 5.99], [8.474, 9.546, 11.282], [8.192, 9.359, 1.008], [4.348, 9.531, 12.709], [4.407, 10.374, 5.011], [10.357, 12.935, 1.527], [2.309, 2.484, 4.433], [7.768, 13.248, 8.972], [13.015, 1.236, 6.691], [7.825, 0.318, 12.124], [3.461, 5.879, 11.437], [8.233, 7.676, 4.481], [4.82, 1.34, 2.344], [3.763, 6.137, 5.267], [3.757, 0.229, 13.118], [3.819, 6.711, 0.203], [6.174, 12.432, 3.133], [12.012, 9.341, 3.433], [9.337, 3.637, 12.151], [9.242, 4.104, 1.722], [11.236, 0.108, 9.65], [12.96, 11.653, 12.366]]}}, "run_times": ["melt and quench on a learned NEP in LAMMPS, and an anneal on PET-MAD-S 1.6, 6 runs (98 to 102 atoms): 738 to 1,216 s each on 4 vCPUs (AMD EPYC, Intel Xeon).", "r²SCAN+rVV10 relaxation in VASP, 6 runs (98 to 102 atoms): 619 to 2,013 s each on 16 vCPUs (AMD EPYC).", "a step, with no result, 4 runs: 93 to 7,977 s each on 16 vCPUs (AMD EPYC).", "r²SCAN+rVV10 elastic constants in VASP, 6 runs (98 to 102 atoms): 869 to 1,778 s each on 16 vCPUs (AMD EPYC, Intel Xeon).", "HSE06 levels in VASP, 4 runs (98 to 102 atoms): 178 to 218 s each on 16 vCPUs (AMD EPYC).", "r²SCAN optical spectrum in VASP, 4 runs (98 to 102 atoms): 449 to 730 s each on 16 vCPUs (AMD EPYC)."]}